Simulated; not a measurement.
{"title": "the first reaction of H• near the Si–Si back bond of (*Si)₂(*SiH)SiH, on Si(100)-(2×1), with one H on each dimer atom (strained by +2%)", "sort": "an etchant's first reaction at a bond", "process": "chemical etching, by neutral molecules or atoms in a vacuum, with no ions, light or solvent", "equation": "the surface + H(g) → H (on its neighbour Si48), with the surface's Si36–Si48 parted", "notation": "A star marks an atom that is bound to the rest of the solid, a dot a dangling bond, and (g) one molecule or atom in the gas.", "surface": "Si(100)-(2×1), with one H on each dimer atom. The slab was stretched by 2% along both directions of its plane, and its held atoms kept their heights.", "molecules": ["H, hydrogen atom"], "method": {"slab": "The slab was cut from the bulk crystal, with 7 atomic layers and an H-capped back. The lowest 2 layers and their H are held. For this record DFT relaxed all but the 32 held atoms of the slab's 80 (Si₅₆H₂₄), in a periodic cell of 11.09 by 11.09 Å at 90° (1.23 nm²) that is 22.5 Å high. The cell's sides and the held atoms' places were set beforehand, with our DFT code, another plane-wave PAW code.", "dft": "Plane-wave PAW DFT in VASP 6.6.1, with a cutoff of 500 eV, a 2×2 mesh of k-points shifted from Γ by 0.5 and 0.5 of a step, Gaussian smearing of 0.01 eV and a dipole correction. Each gas is one molecule in a box, at the same cutoff. The PAW datasets are VASP's H_GW and Si, whose projectors are applied in real space on slabs. Structures were converged on r²SCAN+rVV10's own forces, to 0.03 eV/Å unless a doubt says otherwise, by our optimiser, in which a learned potential only chooses the next point. Each energy is then a single point from a fresh start, with its total moment held at a whole number. Where a closed shell on a slab had orbitals that polarise easily, or a narrow gap, a start with opposed moments was tried too, and a triplet if that won, if the gap was narrow or, in r²SCAN+rVV10, if one atom had filled and empty levels close together. A molecule with a small gap was tried at other total moments. Other methods began from r²SCAN+rVV10's moments, and on a slab kept an open shell's total. The lowest state is given, and that search can miss a lower one. The values in HSE06-D3(BJ), rev-vdW-DF2 and RPBE are such single points on r²SCAN+rVV10's structures, and not those methods' own minima or saddles. RPBE has no dispersion term, so can put a state that dispersion binds, as it does a large adsorbed molecule, far too high. Short launches in RPBE start each run, seed its spins, and print the charges of r²SCAN+rVV10's orbitals, which they then hold still. Their energies and forces, of which VASP can warn, aren't used. HSE06's exact exchange is on VASP's coarser grid (PRECFOCK = Fast), which by an estimate puts about 1% of such cases off by 0.02 to 0.05 eV, or over 10% of a small value.", "search": "Paths were searched with the potential PET-MAD (PET-MAD-S 1.6, learned from r²SCAN without spin), with D3(BJ) added. From 3 choices of reacting atoms it relaxed 80 poses with the bonds half made, tried to climb from 7 of them to saddles, and drove the bonds from 10 other starts, and found 5 paths, repeats included. The choices were of these sorts: at the reacting atom; at its neighbour. One of the lowest paths was then tried in DFT. A lower path, or another reaction altogether, may exist. Any barrier between the gas and the path's start wasn't searched for in DFT. Beside those counts, a second search from 25 new starts, with another learned potential, offered DFT no further path. Paths that begin after some other reaction were refused.", "clusters": "A value “on a cluster” is the slab's in HSE06-D3(BJ), plus the named method's less HSE06-D3(BJ)'s on H19Si10, which is cut from each structure around the reacting atoms, with H on its 14 cut bonds. A gas is its own cluster. Those runs are PySCF's, all-electron and scalar-relativistic (X2C), with density fitting and no counterpoise correction. The functionals are in x2c-TZVPPall with added diffuse functions, and the VV10 and rVV10 terms are evaluated on densities that were converged without them. Whatever the cluster leaves out, such as most of a molecule's binding by dispersion, stays the hybrid's. As a test of the cut, the change from r²SCAN+rVV10 to HSE06-D3(BJ) in the reaction energy differs by 0.04 eV between cluster and slab, or 4% of that value. In six steps of deposition, ωB97M-V's values on a cluster lay a mean 0.07 eV (6%) from its values on the whole slab in our DFT code, mostly binding more, and 0.19 eV (25%) for one adsorption.", "zero_point_terms": "They are harmonic, from the vibrations of 8 atoms at and around the reacting bonds, with all the others held. DFT's are from central differences of 0.03 Å, which soften the turning of an X–H, so that a free H₂'s or HF's reads up to about 200i cm⁻¹. "}, "known_errors": ["For five abstractions of H from silanes and germane by H or Br atoms in the gas, whose measured activation energies are 0.03 to 0.22 eV, r²SCAN+rVV10 and HSE06-D3(BJ) gave no barrier, and CCSD(T) on r²SCAN+rVV10's paths was 67% too low, so all missed our mark. The highest step of one atom's removal didn't predict the measured activation energies of eight whole etches of Si and SiO₂, and missed our mark. Three of those, all by halogens or their atoms, had a stage for which no path to a stable product was found, and the other five were off by 0.8 eV on average (about 80%). These checks, and any counts of repeated searches, are from calculations in our DFT code, another code. The quickest 26 of 28 steps that were searched afresh in both codes had the same sort of outcome, though in one a search found only a part of the path. Their r²SCAN+rVV10 barriers and other energies differed by a mean 0.018 eV (under 2%), and by at most 0.05 eV but for two reaction energies (0.13 and 0.28 eV), whose searches probably found different products. The other 2 weren't compared.", "In a random 44 steps with a whole barrier, a harder search from another seed moved that by a mean 0.04 eV (3%), and lowered no highest saddle by over 0.05 eV, but in two it found only a barrier 0.3 or 0.5 eV (5 or 48%) higher. Of eight with a partial or stray path, it lowered one by 1.05 eV (75% of those barriers' mean). Of 11 with no barrier, it gave a saddle in one. ", "Energies are electronic ones, extrapolated to no smearing, with no zero-point, thermal or entropy terms and no spin–orbit coupling. They hold for this slab and coverage, and the slab's size wasn't varied for this case.", "Only this bond was searched, so the etchant may react more easily at another. "], "doubts": ["Semilocal DFT spreads an unpaired electron too widely, which usually lowers a radical's barriers, and can remove them.", "This is the flat monohydride, whereas a wafer that was last cleaned in HF is rougher and richer in H.", "Some of these results are doubtful; see the notes after them."], "reacting_bonds": {"mechanism_searched": "A search for the cleavage of just this bond found no path from the whole etchant and surface. So this one asked only for the radical's binding to either of its atoms, and the equation tells what followed. A further try then did find a path for that cleavage, which has a record of its own.", "how_the_search_began": "at its neighbour", "bonds_to_form": ["Si48–H81"]}, "outcome": "No barrier was found along this path. DFT followed it downhill to the reacted state. It starts 0.09 eV below the reactants apart, with the gas's nearest atom 2.4 Å from one of the surface's.", "values": [{"quantity": "barrier from the path's start to its end", "definition": "No saddle was found, in r²SCAN+rVV10. The other methods didn't test that.", "eV": {"r²SCAN+rVV10": 0.0}}, {"quantity": "reaction energy", "definition": "The energy of the path's end less that of the reactants apart. It's negative where the step releases energy. The product is the minimum in which this path ends, and may not be the lowest.", "eV": {"r²SCAN+rVV10": -1.05, "HSE06-D3(BJ)": -1.0, "rev-vdW-DF2": -1.13, "RPBE": -0.9, "ωB97M-V on a cluster": -1.02}, "agreement": "The slab's 3 methods with dispersion agree on the sign, and span 0.13 eV, or 12% of r²SCAN+rVV10's value. RPBE, without dispersion, has the same sign as r²SCAN+rVV10.", "zero_point_term_to_add_eV": {"r²SCAN+rVV10": 0.19}}], "states": {"about": "All of these are r²SCAN+rVV10's, unless a key names another method. An atom's number is its place in the cell, and a bonded neighbour is any atom within about 1.3 times the sum of the covalent radii, which at a saddle can be a mere contact. Energies count from the surface before the step, with any arriving gas far away. Stiff vibrations are the harmonic ones above 1300 cm⁻¹, of the atoms around the reacting bonds alone. An atom's moment is that within its Voronoi cell. A slab's gap and edges are those of the whole thin slab at its k-points, surface states and underside included, so they aren't the material's own. Those points omit Γ, so they can overstate even the slab's gap, and serve only to compare states. The dipole is the whole cell's, and is positive where its positive end is on top. Bader's charges are left out where their basins were doubtful, and on a slab with covalent bonds between like atoms, where their signs can mislead. Hirshfeld's are on another scale, and are usually several times smaller. ", "in_order": [{"state": "the surface before the step", "is": "a minimum", "stiff_vibrations_per_cm": [2151, 2154], "bonded_neighbours_Å": {"Si48": "Si36 2.36, Si56 2.38, Si49 2.38, Si33 2.41"}, "hirshfeld_charges_e": {"Si48": 0.0}, "gap_eV": {"r²SCAN+rVV10": 1.65, "HSE06-D3(BJ)": 2.08}, "band_edges_from_the_vacuum_eV": {"r²SCAN+rVV10": {"highest_filled": -5.44, "lowest_empty": -3.79}, "HSE06-D3(BJ)": {"highest_filled": -5.68, "lowest_empty": -3.6}}, "dipole_e_Å": 0.04}, {"state": "the arriving gas", "is": "an atom of H", "bonded_neighbours_Å": {"H81": "none"}, "hirshfeld_charges_e": {"H81": 0.0}, "moments_muB": {"molecule": 1.0, "H81": 1.0}}, {"state": "the path's start", "is": "no minimum, but the point from which DFT's free relaxation began, as the potential's search placed it", "energy_eV": -0.09, "lengths_Å": {"Si48–H81": 3.45}}, {"state": "the path's end", "is": "a minimum", "energy_eV": -1.05, "lengths_Å": {"Si48–H81": 1.51}, "stiff_vibrations_per_cm": [2028, 2136, 2139], "bonded_neighbours_Å": {"Si48": "H81 1.51, Si56 2.39, Si49 2.39, Si33 2.41", "H81": "Si48 1.51"}, "hirshfeld_charges_e": {"Si48": 0.04, "H81": -0.08}, "moments_muB": {"cell": 1.0, "Si36": 0.54}, "gap_eV": {"r²SCAN+rVV10": 0.87, "HSE06-D3(BJ)": 1.18}, "dipole_e_Å": -0.02, "other_bonds_since_the_reactants": "Si36–Si48 parted"}]}, "structures": {"about": "Positions in Å of the reacting groups and the atoms that hold them, with the vacuum along +z. The minima and saddles are r²SCAN+rVV10's. The slab is periodic in its plane, so two bonded atoms may be printed a cell apart.", "the path's start": "Si33 0.00 5.54 12.43; Si36 2.77 2.77 12.16; Si48 1.47 4.07 13.65; Si49 3.31 5.01 14.83; Si56 0.53 2.24 14.83; H81 0.73 4.82 16.93", "the path's end": "Si33 -0.01 5.56 12.44; Si36 2.85 2.70 12.12; Si48 1.12 4.42 14.24; Si49 3.35 5.03 14.86; Si56 0.52 2.20 14.86; H81 0.41 5.14 15.37"}, "notes_on_the_results": {"doubts": ["By the path's end, Si36–Si48 parted too. The search didn't ask for that, and the energies include it."]}, "run_times": ["search for the step's paths with the learned potential PET-MAD and D3(BJ), 2 runs (81 atoms): 802 to 1,974 s each on 16 vCPUs (AMD EPYC).", "starts for a second search with the learned potential PET-MAD and D3(BJ), 2 runs (81 atoms): 101 to 108 s each on 8 vCPUs (AMD EPYC, Intel Xeon).", "searches for saddles and their ends with a learned potential, and not DFT, 2 runs (81 atoms): 7 to 60 s each on one shared H100.", "search for the lowest product with the learned potential PET-MAD and D3(BJ) (81 atoms): 209 s on 16 vCPUs (AMD EPYC).", "single points of a molecule or a capped cluster in HSE06-D3(BJ), ωB97M-V, r²SCAN+rVV10, in a triple-zeta basis, in PySCF, 2 runs (28 to 29 atoms): 245 to 650 s each on 16 vCPUs (AMD EPYC).", "single points of a molecule or a capped cluster in HSE06-D3(BJ), ωB97M-V, r²SCAN+rVV10, in a triple-zeta basis, in PySCF, 3 runs (1 to 26 atoms): 7 to 1,144 s each on 8 vCPUs (AMD EPYC, Intel Xeon).", "search for open lines to the bond with the learned potential PET-MAD and D3(BJ) (81 atoms): 240 s on 16 vCPUs (AMD EPYC).", "first guesses at the step's saddles with the learned potential PET-MAD and D3(BJ) (81 atoms): 111 s on 16 vCPUs (AMD EPYC).", "relaxations with a learned potential, and not DFT (81 atoms): 12 s on one shared H100.", "checks of the proposed structures with the learned potential PET-MAD and D3(BJ) (81 atoms): 19 s on 8 vCPUs (AMD EPYC).", "search for an intact product with the learned potential PET-MAD and D3(BJ) (81 atoms): 328 s on 16 vCPUs (AMD EPYC)."]}